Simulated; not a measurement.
{"formula": "FeNi2Pt9", "space_group": "P4/mmm", "property": "relaxed structure and formation energy", "method": {"name": "r²SCAN", "program": "our DFT code", "known_error": "On magnetic metals in our tests, it missed measured formation enthalpies by 0.08 eV per atom and volumes by 2% on average. Its competing phases and elements may have used any of our builds. Put on one zero, their energies agreed within 0.13 meV per atom in nine of ten, but about one magnetic run in fifty ended in another state."}, "notes": ["A learned potential took the relaxation's first steps, and DFT finished it. No distortion of lower symmetry was looked for, except any that an order of spins or orbitals brings, so the crystal may be unstable against one.", "The values with spin–orbit coupling rest on a further run, with no atom moved and the spins started along c. All the others leave it out. In our tests on six compounds, our DFT code and VASP differed by 0.01 eV per atom on average in the coupling's effect on the formation energy.", "The hull is built from a list of measured and predicted phases of these elements, in the same method. Most of those were relaxed by a learned potential and then loosely by DFT, which in a few left the potential's cell as it was.", "In our tests the cohesive energies of 22 transition metals missed by 0.4 eV per atom on average, and a compound carries its elements' errors in proportion.", "The states at the Fermi level are averaged over about 0.1 eV.", "A label such as Pt1 counts that element's sites, in the structure's order.", "The formation energy is relative to ferromagnetic bcc Fe, ferromagnetic fcc Ni and fcc Pt.", "Our list of phases has no other structure of this formula, so none was compared.", "r²SCAN puts the magnetic metals Cr, Fe and Co too low in energy beside many of their compounds, so one that has been made can seem unstable, most of all where that element is among its competing phases. In our tests, the formation energies of CoSb, Co₂P, Zr₂Co, HfCo₂, FeGe, FeSi and Cr₃Si lay about 0.1 to 0.2 eV per atom above measured ones, but those of Pt's alloys with Cr or Fe (CrPt₃, FePt, FePt₃ and Fe₃Pt) lay about as far below.", "r²SCAN can give a metal moments that are too large, or that the real one lacks, and can choose the wrong order."], "values": {"formation_energy_eV_per_atom": -0.158, "energy_above_hull_meV_per_atom": 20, "cohesive_energy_eV_per_atom": 5.58, "band_gap_eV": 0.0, "states_at_fermi_level_per_eV_per_atom": 1.15, "unenhanced_sommerfeld_coefficient_mJ_per_K2_per_mol_of_atoms": 2.72, "density_g_per_cm3": 18.52, "volume_Å3_per_atom": 14.42, "magnetic_order": "ferromagnetic", "kind_of_order_is_decided_in_this_method": true, "net_moment_μB_per_formula_unit": 8.13, "formation_energy_with_spin_orbit_eV_per_atom": -0.146, "band_gap_with_spin_orbit_eV": 0.0, "states_at_fermi_level_with_spin_orbit_per_eV_per_atom": 1.16, "dimensions_of_bonding": 3, "is_polar": false, "nearest_neighbours_Å": {"Ni–Pt": 2.7, "Fe–Pt": 2.73, "Pt–Pt": 2.73}, "neighbours": {"Fe": "12 Pt at 2.73 Å [cuboctahedron]", "Ni": "12 Pt (4 at 2.70, 4 at 2.73 and 4 at 2.76 Å) [cuboctahedron]", "Pt1": "8 Pt at 2.73 Å and 4 Fe at 2.73 Å [cuboctahedron]", "Pt2": "4 Ni at 2.70 Å and 8 Pt at 2.73 Å [cuboctahedron]", "Pt3": "8 Pt at 2.73 Å and 4 Ni at 2.73 Å [cuboctahedron]", "Pt4": "8 Pt at 2.73 Å, 2 Fe at 2.73 Å and 2 Ni at 2.76 Å [cuboctahedron]"}, "shortest_distances_of_other_pairs_Å": {"Ni–Ni": 3.77, "Fe–Fe": 3.87, "Fe–Ni": 3.9}, "lowest_mixture_of_other_formulas": [{"formula": "FePt8", "space_group": "I4/mmm", "share_of_atoms": 0.375, "formation_energy_eV_per_atom": -0.168, "structure_is_from": "Alexandria"}, {"formula": "FeNi2Pt6", "space_group": "Fmmm", "share_of_atoms": 0.375, "formation_energy_eV_per_atom": -0.224, "structure_is_by_analogy": true}, {"formula": "NiPt2", "space_group": "I4/mmm", "share_of_atoms": 0.25, "formation_energy_eV_per_atom": -0.125, "structure_is_from": "Alexandria"}], "energy_above_that_mixture_meV_per_atom": 20}, "structure": {"cell": {"a": 3.865, "c": 11.579}, "sites": [["Fe", "1a", 0, 0, 0], ["Ni", "2g", 0, 0, 0.3371], ["Pt", "1c", 0.5, 0.5, 0], ["Pt", "2e", 0, 0.5, 0.5], ["Pt", "2h", 0.5, 0.5, 0.3332], ["Pt", "4i", 0, 0.5, 0.1667]], "relaxed_in": "r²SCAN", "before_relaxation": {"source": "a calculated one from the Alexandria database", "space_group": "P4/mmm", "cell": {"a": 3.894, "c": 11.677}, "sites": [["Fe", "1a", 0, 0, 0], ["Ni", "2g", 0, 0, 0.3356], ["Pt", "1c", 0.5, 0.5, 0], ["Pt", "2e", 0, 0.5, 0.5], ["Pt", "2h", 0.5, 0.5, 0.3331], ["Pt", "4i", 0, 0.5, 0.1666]]}}, "run_times": {"relaxation_and_ground_state": ["The learned potential PET-OMat, first guess at the structure, which DFT may not use (12 atoms): 10 s on 4 vCPUs (Intel Xeon).", "Our DFT code, r²SCAN single point, 5 runs (12 atoms): from 12 s (256 k-points, light settings) to 33 s (392 k-points, spin-polarised, light settings) on 4 vCPUs, summing to 1.8 min.", "Our DFT code, r²SCAN single point, 9 runs (spin-polarised): from 16 s (12 atoms, 486 k-points) to 1.8 min (48 atoms, 162 k-points) on 16 vCPUs, summing to 8.0 min.", "Our DFT code, r²SCAN relaxation, 4 runs (spin-polarised): from 17 s (12 atoms, 256 k-points, 4 steps) to 2.1 min (48 atoms, 98 k-points, 5 steps) on 16 vCPUs (AMD EPYC), summing to 3.9 min.", "Our DFT code, r²SCAN relaxation (48 atoms, 98 k-points, spin-polarised, 5 steps): 87 min on 32 vCPUs (AMD EPYC).", "Our DFT code, r²SCAN single point, 2 runs (48 atoms, 162 k-points, spin-polarised): 54 to 55 min each on 32 vCPUs (AMD EPYC).", "Our DFT code, r²SCAN single point with band energies (12 atoms, 486 k-points, bands at 126 k-points, spin-polarised): 30 s on 16 vCPUs (AMD EPYC).", "Our DFT code, r²SCAN single point with density of states (12 atoms, 128 k-points, 1,024-point k-mesh for the density of states, spin-polarised): 16 s on 16 vCPUs (AMD EPYC).", "Our DFT code, r²SCAN+SOC single point with density of states (12 atoms, 128 k-points, 1,024-point k-mesh for the density of states): 52 s on 16 vCPUs (AMD EPYC).", "Together these used 108 vCPU-hours."]}}